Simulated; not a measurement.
{"formula": "BiZn2SbO6", "space_group": "R3", "property": "lattice thermal conductivity", "of": {"temperature_K": 600}, "method": {"name": "the phonons' Boltzmann equation with three-phonon, four-phonon and isotope scattering, and wave-like tunnelling between branches, on forces from r²SCAN", "program": "The DFT code, phono3py 4.13 and FourPhonon 1.3, with our own scripts for the force constants", "known_error": "In our tests near 300 K, some in PBEsol, crystals that were too anharmonic for this method or had imaginary modes came out at 0.3 to 4 times the measured value."}, "notes": ["The crystal is taken as perfectly ordered, and any mixing of its elements on one kind of site, as in a solid solution, would usually lower the conductivity, and greatly if their masses differ widely.", "An element's sites are numbered in the order in which the structure lists them.", "Wavevectors q are in the reciprocal axes of the conventional cell.", "The vibrations are calculated without spin–orbit coupling, which can shift them with such heavy atoms.", "The remaining notes are on the crystal's structure and ground state.", "With spin–orbit coupling a gap in r²SCAN is usually too narrow, so it needn't be nearer the real one than the gap without."], "caution": "Some of these results are doubtful; see the notes after them.", "structure": {"cell": {"a": 5.329, "c": 16.085}, "sites": [["Bi", "3a", 0, 0, 0], ["Zn", "3a", 0, 0, 0.2034], ["Zn", "3a", 0, 0, 0.79], ["Sb", "3a", 0, 0, 0.5177], ["O", "9b", 0.0012, 0.6907, 0.5876], ["O", "9b", 0.0294, 0.3424, 0.1171]], "relaxed_in": "r²SCAN", "starting_structure": "a calculated one from the Alexandria database"}, "values": {"conductivity_W_per_m_K": null}, "ground_state": {"method": "r²SCAN", "program": "dft", "energy_above_hull_meV_per_atom": 60, "magnetic_order": "none"}, "notes_on_the_results": {"notes": ["The conductivity isn't settled, since at 600 K the calculated widths of its phonons are on average 10.8% of their frequencies, and we trust this perturbation theory only up to 8%. The fitted force constants give no imaginary phonon.", "The solution itself came to 1.21 W/(m K), as a mean over directions. That and the figures below may be far off, and count as no values. In our tests, crystals that were too anharmonic mostly came out at 0.4 to 0.9 times their measured conductivities, but CuI at 4 times. The force constants were fitted to the forces in 142 randomly displaced supercells, with Born charges found by perturbation theory with r²SCAN.", "By direction, the solution came to 1.31 W/(m K) in the plane of a and b, and 1.02 along c.", "The heat capacity is 2.95 MJ/(m³ K). In displacements as large as classical thermal motion's, the cubic forces are 23% of the harmonic ones. The strongest bonds set that figure, which says little of a loosely held atom. Over all the modes, most of which carry little heat, the phonons' widths are on average 10.8% of their frequencies. Four-phonon collisions make 26% of the scattering of those that carry the heat.", "Half of the heat is carried by phonons below 47 cm⁻¹, and nine tenths below 335, in a spectrum that reaches 683. Half is carried by free paths of over 6.0 nm, in modes that hold 0.44% of the heat capacity. Half is carried by phonons that are faster than 2.3 km/s, and half by those that live longer than 1.7 ps. These medians follow whichever modes still carry the heat, so more scattering can raise them.", "By frequency, in steps of 50 cm⁻¹ from zero, the shares of the heat are 56, 19, 5, 4, 2, 2, 2, 0, 2 and 3%, with 5% above 500. By branch, counted from the lowest at each wavevector, the first 6 carry 20, 32, 16, 5, 2 and 1%, and the other 24 together 23%.", "These are the 8 modes with the largest shares of the heat on this mesh of 1,089 wavevectors, each with its number of equivalent wavevectors, its frequency, speed and lifetime, and their joint share: branch 2 at q = (1/11, 0, 0), ×6, 22 cm⁻¹, 3.2 km/s, 15 ps, 8.0%; branch 1 at q = (1/11, 0, 0), ×6, 15 cm⁻¹, 2.2 km/s, 17 ps, 4.5%; branch 2 at q = (1/11, 0, 1/3), ×6, 26 cm⁻¹, 3.1 km/s, 8.8 ps, 4.2%; branch 3 at q = (0, 1/11, 1/3), ×6, 48 cm⁻¹, 4.9 km/s, 3.4 ps, 4.1%; branch 2 at q = (0, 1/11, 1/3), ×6, 25 cm⁻¹, 3.0 km/s, 8.8 ps, 3.8%; branch 1 at q = (0, 1/11, 1/3), ×6, 23 cm⁻¹, 2.3 km/s, 9.8 ps, 2.6%; branch 3 at q = (1/11, 0, 0), ×6, 39 cm⁻¹, 5.5 km/s, 1.5 ps, 2.4%; branch 1 at q = (1/11, 0, 1/3), ×6, 23 cm⁻¹, 2.3 km/s, 8.9 ps, 2.2%. The modes nearest Γ also stand for the longer waves that the mesh misses, so their shares, and those of the lowest frequencies, depend on the mesh. The four-phonon rates are sampled at random, so the lifetime and share of a mode that is scattered mostly that way can be far off.", "It would be 23% higher without four-phonon scattering, the same with one isotope of each element, and the same by relaxation times. Tunnelling between modes gives 54% of it, or 0.65 W/(m K), which is left out of the shares of the heat above. Our own correction for the longest sound waves, which phono3py's mesh samples poorly, gives 7% of the conductivity. In grains of 100 nm, whose walls scatter every phonon, it is 1.14 W/(m K), or 94% as much. That includes 0.65 W/(m K) of tunnelling, which was calculated again with the walls' scattering added to the modes' widths. Of the heat in those grains, tunnelling aside, half is carried below 48 cm⁻¹ and nine tenths below 424, and the lowest three branches carry 64%. With tunnelling, the conductivity within such a grain is 1.24 W/(m K) along a, 1.24 along b and 0.96 along c. Tunnelling isn't calculated again for the mean values without four-phonon scattering and with one isotope of each element, but is held at 0.65 W/(m K).", "By the fitted force constants, the lowest optical mode at Γ is 54 cm⁻¹, moving the atoms mostly along c, with 56% of its kinetic energy on Zn (56% on Zn2), 21% on O (15% on O1) and 17% on Sb; and the lowest mode of the waves that double the cell, at q = (0, 1/2, 1), is 34 cm⁻¹, with 32% of its kinetic energy on Bi, 32% on Zn (26% on Zn2), 21% on Sb and 15% on O. Under 40 cm⁻¹ the fit can be off by tens of cm⁻¹, and can hide a weak instability. A mode can be low because its atoms are heavy, so these shares needn't show which atom is held most loosely.", "At 600 K its phonons are strongly damped. Heat then also shifts their frequencies, which is left out, and can change the value by a third or more.", "A separate calculation of its harmonic spectrum, by frozen waves, found no imaginary mode at its own wavevectors.", "The remaining notes are on the crystal's structure and ground state.", "Without spin–orbit coupling, a wide gap in r²SCAN of an oxide of Bi is typically within about 10% of the measured edge of absorption."]}, "run_times": {"this_property": ["Drawing of randomly displaced supercells: 2 s on 4 vCPUs (AMD EPYC).", "r²SCAN single point, 144 runs: from 9 s (30 atoms, 2×2×2 k-mesh) to 27 s (50 atoms, 2×2×2 k-mesh) on 4 vCPUs (AMD EPYC), summing to 39 min.", "r²SCAN single point, 2 runs (50 atoms, 12 k-points): 11 to 13 s each on 16 vCPUs (AMD EPYC).", "r²SCAN DFPT permittivity and Born charges with their ground state (10 atoms, 81 k-points, further k-points of its own for the field's response): 12 s on 16 vCPUs (AMD EPYC).", "phono3py and FourPhonon, phonon Boltzmann transport with three-phonon scattering and randomly sampled four-phonon processes, after a fit of force constants to given forces (10 atoms, 1,089 three-phonon q-points): 3.5 min on 16 vCPUs (Intel Xeon).", "Together these used 3.7 vCPU-hours."]}}